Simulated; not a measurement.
{"material": "amorphous SiO₂/largely crystalline HfO₂ with an oxide layer of 75% Zr and 25% Ga", "family": "dipole layers between amorphous silica and largely crystalline hafnia", "design": {"dopant": "Ga", "codopant": "Zr", "share": 75}, "added_cations_1e14_per_cm2": {"Ga": 1.81, "Zr": 5.44}, "method": "Learned potentials made this structure. NEP89 quenched the two films, and PET-MAD relaxed them, and then, with every mass set to 25 u, melted the middle of the stack at 5000 K, held it at 3200 K for 4.5 ps, cooled it to 1400 K in 9 ps and then to 100 K, and relaxed it. r²SCAN at 500 eV (PAW, Γ point, dipole correction) then relaxed it for up to 12 steps, towards 0.12 eV/Å. Atoms tagged 0 stayed where the potentials put them, and those tagged 2 moved as one body. The undoped stacks' and crystalline oxides' values were calculated beforehand in the DFT code, with the same PAW files. A threshold shift is the vacuum step of a blank, which is the same stack with a layer of HfO₂, less this stack's.", "check_against_measurements": "This method missed its check: for six elements, differences between mean shifts were 0.32 V off, where 0.25 was allowed and predicting no change gives 0.44. That supports a large change's direction, and not its size. The other quantities are unchecked. No measured shift was compared for Ga. No measured shift was compared for Zr.", "limits": "There is no silicon channel, gate metal or fixed charge, and the layer was put at the interface by hand. The potentials have no explicit long-range electrostatics. PET-MAD's energies favour large dipoles more than r²SCAN's do, so it probably exaggerates differences between layers. The slab's free faces can set its gap. The melt's height is fixed by an assumed volume for each oxide, which the added thickness mostly repeats.", "note": "This is one small glass. Its step scatters from glass to glass by 0.6 to 1.2 V, depending on the layer, so only the mean of many is a prediction. A state's shares are as the DFT code divides it among the atoms, and another division would give other shares.", "zero_of_the_shifts": "The blank only adds HfO₂ to HfO₂, which should shift nothing, yet its vacuum step lies 0.26 ± 0.05 V from that of the stack with no layer, for an unknown cause. So the zero of these shifts is unsure by about that much, and those from the blank were mostly more negative than the measured ones. This layer's mean shift is negative from the blank and positive from the stack with no layer, so the calculation doesn't show which way it moves a threshold.", "threshold_shift_of_all_cells_V": {"mean": -0.152, "standard_error": 0.068, "cells": 128, "mean_from_the_stack_with_no_layer": 0.113}, "r2SCAN": {"vacuum_step_hafnia_less_silica_eV": -0.591, "slab_gap_eV": 3.508, "highest_filled_state_shares": {"Si": 0.0, "O": 0.96, "Hf": 0.04, "Ga": 0.0, "Zr": 0.0}, "lowest_empty_state_shares": {"Si": 0.02, "O": 0.29, "Hf": 0.05, "Ga": 0.0, "Zr": 0.64}, "threshold_shift_V": -1.43, "largest_force_left_eV_per_angstrom": 0.12, "dopants": {"Ga": {"effective_coordination_number": 3.97, "oxygen_bond_angstrom": 1.867, "share_of_its_oxygens_on_Si": 0.12, "share_of_its_oxygens_on_Hf": 0.88}, "Zr": {"effective_coordination_number": 5.06, "oxygen_bond_angstrom": 2.059, "share_of_its_oxygens_on_Si": 0.31, "share_of_its_oxygens_on_Hf": 0.79}}, "Si_O_Si_bridges": 41, "oxygens_on_one_Si": 14, "O_O_bonds": 0}, "structure_from_the_learned_potentials": {"cell_angstrom": [10.5, 10.5, 29.0], "elements": "Si O O Si O O Si O O O O O O O O O O O Si Si O Si O O O O Si Si O O Si O O Si Si O Si O Si Si O O O O Si Si O O O O O O O Si Si O O O Si Si Si O O Si O O O Si O O O Si O Hf Hf O Hf O O O Hf O O Hf O O O O O O Hf Hf Hf O O O O Hf O Hf Hf O O Hf Hf O O Hf O Hf Hf O Hf O Hf O Hf O O O O O Hf O O Hf O O O Hf O O O O O O O O O O O Hf O Hf O O O Ga Zr O O O Zr O O O O O O Ga Zr Zr Zr O Zr O O", "tags": "11011001011100100110111101100100010001010000011110010010001101101000101011122212211221222112121122221112122112222112111122112212112121122122111211111111111111111111111", "positions_angstrom": [[4.551, 0.021, 11.436], [3.379, 6.754, 9.792], [6.627, 9.704, 5.44], [9.058, 5.101, 13.419], [9.688, 8.761, 14.321], [6.718, 4.893, 7.634], [4.509, 2.993, 8.347], [5.894, 2.915, 9.19], [7.6, 8.615, 7.732], [0.881, 4.986, 17.69], [5.218, 4.21, 11.883], [6.845, 7.996, 10.195], [5.556, 5.339, 5.297], [1.045, 4.351, 5.958], [4.089, 9.939, 9.99], [8.348, 3.036, 8.297], [1.243, 9.675, 5.571], [7.354, 4.809, 10.209], [2.048, 6.667, 10.76], [0.204, 8.68, 6.347], [1.449, 0.959, 12.745], [6.472, 8.54, 11.662], [4.39, 1.623, 11.53], [0.944, 7.752, 10.218], [4.457, 6.346, 7.416], [9.455, 1.062, 12.013], [5.013, 2.746, 12.549], [7.862, 9.688, 6.517], [9.864, 2.401, 6.26], [1.593, 5.086, 10.473], [4.021, 10.445, 8.457], [7.293, 3.114, 5.849], [2.915, 6.08, 5.324], [0.804, 3.784, 9.819], [3.371, 5.82, 8.479], [4.822, 3.277, 6.768], [7.117, 3.914, 8.878], [2.417, 7.039, 12.272], [1.555, 5.878, 6.213], [8.838, 5.497, 10.339], [3.652, 4.265, 8.896], [3.831, 10.454, 5.336], [1.917, 5.953, 7.794], [3.85, 1.557, 8.546], [6.113, 4.17, 6.295], [0.477, 1.103, 11.453], [8.855, 6.704, 9.265], [4.57, 6.042, 13.834], [6.128, 10.104, 11.613], [1.891, 1.73, 6.189], [5.171, 9.845, 7.475], [9.814, 4.367, 9.852], [8.015, 0.734, 7.005], [0.844, 2.901, 6.694], [8.1, 8.593, 14.218], [9.223, 9.119, 5.839], [2.683, 10.059, 7.621], [0.941, 3.118, 8.307], [0.258, 9.084, 9.592], [8.104, 8.15, 9.192], [2.395, 0.167, 6.134], [8.951, 5.793, 11.922], [7.567, 7.973, 12.763], [8.362, 2.306, 6.826], [0.808, 10.436, 10.315], [4.749, 7.971, 5.417], [0.517, 7.113, 5.956], [4.431, 6.442, 5.802], [9.149, 9.167, 9.882], [0.293, 8.938, 7.954], [0.926, 2.529, 10.805], [5.069, 9.499, 5.876], [5.008, 8.613, 14.984], [0.18, 2.021, 19.505], [3.501, 7.906, 13.78], [3.626, 9.118, 21.884], [4.744, 7.37, 22.173], [6.109, 0.367, 23.645], [4.878, 3.716, 20.029], [3.625, 5.624, 21.884], [4.742, 0.369, 22.17], [4.754, 9.056, 17.842], [1.721, 1.132, 15.774], [7.407, 9.112, 23.273], [3.626, 2.121, 21.882], [6.013, 6.376, 17.515], [8.877, 5.616, 21.885], [6.153, 2.113, 21.687], [8.552, 0.363, 23.695], [5.189, 7.638, 12.081], [3.494, 4.633, 14.9], [2.159, 9.117, 23.277], [0.109, 8.949, 18.89], [3.302, 3.871, 23.697], [2.562, 6.532, 15.193], [8.975, 5.659, 16.996], [8.551, 3.861, 23.694], [4.741, 3.872, 22.17], [8.556, 7.365, 23.701], [7.404, 2.112, 23.271], [6.379, 6.374, 19.566], [9.621, 0.864, 15.134], [5.329, 1.952, 18.245], [2.156, 2.119, 23.272], [7.144, 5.408, 16.174], [0.86, 3.869, 23.646], [8.878, 9.112, 21.884], [0.36, 9.734, 15.584], [2.146, 9.337, 14.619], [9.996, 7.364, 22.176], [9.992, 3.864, 22.171], [0.907, 9.108, 21.693], [7.407, 5.614, 23.273], [10.241, 0.159, 20.0], [3.814, 9.106, 19.517], [3.308, 7.371, 23.703], [9.743, 5.414, 18.86], [0.496, 7.986, 16.814], [5.527, 4.367, 15.381], [4.238, 0.45, 20.093], [6.155, 9.111, 21.689], [6.114, 7.365, 23.647], [2.81, 0.749, 14.1], [2.121, 2.278, 18.859], [6.11, 3.868, 23.645], [2.156, 5.62, 23.276], [3.577, 3.406, 16.585], [0.903, 2.113, 21.689], [10.074, 5.921, 14.324], [6.789, 3.006, 19.313], [6.154, 5.614, 21.688], [10.052, 7.195, 19.713], [0.904, 5.613, 21.691], [10.093, 3.823, 20.038], [8.248, 1.74, 18.917], [3.302, 0.37, 23.695], [8.876, 2.112, 21.881], [2.002, 9.127, 18.88], [0.865, 7.364, 23.652], [0.861, 0.369, 23.646], [7.363, 7.963, 19.037], [8.597, 1.197, 16.925], [4.657, 7.321, 20.06], [9.992, 0.363, 22.171], [7.529, 7.727, 15.515], [3.78, 9.892, 12.728], [10.287, 2.338, 17.538], [3.874, 2.185, 19.498], [8.37, 1.686, 13.606], [3.756, 2.951, 13.645], [7.731, 4.871, 19.512], [7.519, 5.406, 14.023], [0.682, 6.129, 15.96], [4.664, 1.017, 15.165], [6.959, 10.361, 16.715], [6.442, 2.218, 13.069], [9.201, 3.515, 13.419], [9.786, 10.065, 17.383], [7.424, 10.104, 14.083], [5.873, 10.194, 15.074], [1.596, 2.924, 16.781], [6.511, 8.473, 17.29], [5.524, 2.565, 16.328], [6.906, 3.779, 17.43], [6.028, 5.815, 12.606], [7.443, 2.154, 15.546], [1.51, 4.159, 15.225]]}, "structure_after_r2SCAN": {"cell_angstrom": [10.5, 10.5, 29.0], "elements": "Si O O Si O O Si O O O O O O O O O O O Si Si O Si O O O O Si Si O O Si O O Si Si O Si O Si Si O O O O Si Si O O O O O O O Si Si O O O Si Si Si O O Si O O O Si O O O Si O Hf Hf O Hf O O O Hf O O Hf O O O O O O Hf Hf Hf O O O O Hf O Hf Hf O O Hf Hf O O Hf O Hf Hf O Hf O Hf O Hf O O O O O Hf O O Hf O O O Hf O O O O O O O O O O O Hf O Hf O O O Ga Zr O O O Zr O O O O O O Ga Zr Zr Zr O Zr O O", "tags": "11011001011100100110111101100100010001010000011110010010001101101000101011122212211221222112121122221112122112222112111122112212112121122122111211111111111111111111111", "positions_angstrom": [[4.512, -0.07, 11.395], [3.355, 6.73, 9.806], [6.627, 9.704, 5.44], [9.009, 4.985, 13.29], [9.629, 8.614, 14.233], [6.718, 4.893, 7.634], [4.509, 2.993, 8.347], [5.895, 2.918, 9.187], [7.6, 8.615, 7.732], [0.695, 4.92, 17.56], [5.064, 4.134, 11.736], [6.797, 7.926, 10.105], [5.556, 5.339, 5.297], [1.045, 4.351, 5.958], [4.045, 9.858, 9.951], [8.348, 3.036, 8.297], [1.243, 9.675, 5.571], [7.368, 4.811, 10.219], [2.012, 6.624, 10.754], [0.204, 8.68, 6.347], [1.406, 0.887, 12.673], [6.425, 8.458, 11.572], [4.31, 1.527, 11.432], [0.91, 7.7, 10.199], [4.457, 6.346, 7.416], [9.406, 0.95, 11.89], [4.926, 2.672, 12.425], [7.862, 9.688, 6.517], [9.864, 2.401, 6.26], [1.579, 5.042, 10.488], [4.021, 10.445, 8.457], [7.293, 3.114, 5.849], [2.915, 6.08, 5.324], [0.787, 3.762, 9.81], [3.371, 5.82, 8.479], [4.822, 3.277, 6.768], [7.117, 3.914, 8.878], [2.355, 6.989, 12.269], [1.555, 5.878, 6.213], [8.871, 5.494, 10.285], [3.652, 4.265, 8.896], [3.831, 10.454, 5.336], [1.917, 5.953, 7.794], [3.85, 1.557, 8.546], [6.113, 4.17, 6.295], [0.441, 1.047, 11.389], [8.847, 6.68, 9.196], [4.51, 5.986, 13.732], [6.094, 10.028, 11.537], [1.891, 1.73, 6.189], [5.171, 9.845, 7.475], [9.815, 4.374, 9.736], [8.015, 0.734, 7.005], [0.844, 2.901, 6.694], [8.044, 8.43, 14.089], [9.223, 9.119, 5.839], [2.683, 10.059, 7.621], [0.941, 3.118, 8.307], [0.241, 9.044, 9.585], [8.095, 8.119, 9.171], [2.395, 0.167, 6.134], [9.118, 5.757, 11.844], [7.536, 7.831, 12.615], [8.362, 2.306, 6.826], [0.814, 10.402, 10.254], [4.749, 7.971, 5.417], [0.517, 7.113, 5.956], [4.431, 6.442, 5.802], [9.134, 9.116, 9.892], [0.293, 8.938, 7.954], [0.85, 2.503, 10.789], [5.069, 9.499, 5.876], [4.994, 8.521, 14.96], [0.102, 2.018, 19.321], [3.449, 7.852, 13.761], [3.424, 9.12, 21.65], [4.542, 7.371, 21.938], [5.907, 0.368, 23.411], [4.759, 3.797, 19.748], [3.423, 5.625, 21.65], [4.54, 0.37, 21.936], [4.571, 9.066, 17.612], [1.642, 1.087, 15.652], [7.205, 9.114, 23.039], [3.424, 2.122, 21.648], [5.736, 6.167, 17.178], [8.675, 5.617, 21.65], [5.951, 2.114, 21.452], [8.35, 0.364, 23.461], [5.125, 7.585, 11.981], [3.405, 4.583, 14.77], [1.957, 9.118, 23.043], [0.007, 8.947, 18.767], [3.1, 3.872, 23.462], [2.513, 6.477, 15.14], [8.811, 5.652, 16.898], [8.349, 3.863, 23.46], [4.539, 3.873, 21.936], [8.354, 7.366, 23.467], [7.202, 2.113, 23.037], [5.957, 6.097, 19.281], [9.54, 0.768, 14.968], [5.24, 1.912, 18.073], [1.954, 2.12, 23.038], [7.068, 5.313, 15.948], [0.658, 3.871, 23.412], [8.676, 9.114, 21.65], [0.285, 9.66, 15.457], [2.102, 9.275, 14.553], [9.794, 7.366, 21.942], [9.79, 3.865, 21.937], [0.705, 9.109, 21.459], [7.205, 5.615, 23.039], [10.095, 0.182, 19.796], [3.693, 9.114, 19.308], [3.106, 7.373, 23.469], [9.509, 5.424, 18.742], [0.421, 7.924, 16.714], [5.462, 4.248, 15.151], [4.097, 0.472, 19.868], [5.953, 9.112, 21.455], [5.912, 7.366, 23.412], [2.766, 0.695, 14.031], [2.024, 2.304, 18.671], [5.908, 3.869, 23.41], [1.954, 5.621, 23.042], [3.482, 3.376, 16.436], [0.701, 2.114, 21.454], [9.919, 5.786, 14.31], [6.72, 2.9, 19.139], [5.952, 5.616, 21.454], [9.861, 7.217, 19.562], [0.702, 5.614, 21.456], [9.895, 3.78, 19.82], [8.107, 1.618, 18.722], [3.1, 0.372, 23.461], [8.674, 2.113, 21.646], [1.886, 9.182, 18.702], [0.663, 7.365, 23.417], [0.659, 0.37, 23.412], [6.999, 7.657, 18.816], [8.488, 1.071, 16.773], [4.395, 7.273, 19.828], [9.79, 0.365, 21.937], [7.427, 7.516, 15.318], [3.758, 9.81, 12.692], [10.173, 2.263, 17.347], [3.779, 2.211, 19.264], [8.291, 1.565, 13.455], [3.687, 2.854, 13.539], [7.529, 4.784, 19.336], [7.43, 5.256, 13.776], [0.594, 6.08, 15.884], [4.617, 0.9, 15.053], [6.959, 10.11, 16.591], [6.374, 2.156, 12.891], [9.139, 3.394, 13.28], [9.729, 10.012, 17.228], [7.378, 9.941, 13.93], [5.88, 10.13, 14.974], [1.466, 2.895, 16.621], [6.23, 8.266, 17.043], [5.421, 2.511, 16.148], [6.895, 3.636, 17.188], [5.907, 5.73, 12.445], [7.272, 1.895, 15.356], [1.428, 4.123, 15.062]]}, "run_times": ["melt and quench of 2 cells with the learned potential PET-MAD, 64 runs (167 atoms): 3,161 to 8,061 s each on 4 vCPUs (AMD EPYC).", "r²SCAN relaxation, 128 runs (167 atoms): 102 to 1,540 s each on 16 vCPUs (AMD EPYC, Intel Xeon).", "HSE06 single point, 4 runs (167 atoms): 429 to 644 s each on 16 vCPUs (AMD EPYC)."]}